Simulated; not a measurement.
{"formula": "Ba2TiSnO6", "space_group": "Fm-3m", "property": "point defect", "of": {"defect": "La on Ba's site"}, "method": {"name": "HSE06 supercell at one k-point, with the atoms held where r²SCAN left them after a search in PBEsol, and corrected for its size", "program": "VASP 6.6.1, with our DFT code for the band gap and the permittivities, and pydefect 0.10.1 for the correction"}, "notes": ["Charges from +1 to −1 were calculated, in a supercell of 60 atoms whose images lie 9.9 Å apart. There, at one mean-value k-point, away from Γ, VASP relaxed eleven defect structures with PBEsol, and then, with r²SCAN, the best at each charge that the defect held. A relaxation stops, often at its first step in the second functional, once it is predicted to gain under 4 meV more in the first or 8 meV in the second, and that gain is counted. One that runs out of steps may have up to 50 meV left. The size correction (after Kumagai and Oba) uses a static permittivity of 30.", "Only the nearest neighbours are listed, so longer bonds may be left out.", "In such a compound of Ti, HSE06's gap may be too wide as well as too narrow, and the levels' depths err with it.", "The remaining notes are on the crystal's structure and ground state.", "In a wide-gap oxide of Ti, V, Nb, Ta, Mo or W, the gap in r²SCAN is typically 0 to 15% below the measured edge of absorption, by our tests."], "caution": "Some of these results are doubtful; see the notes after them.", "values": {"host_band_gap_eV": 4.48, "stable_charges": [1, 0], "further_charges_may_be_stable": true, "transition_levels": [{"charges": "+1/0", "above_valence_band_eV": 3.81, "below_conduction_band_eV": 0.68}]}, "structure": {"cell": {"a": 8.124}, "sites": [["Ba", "8c", 0.25, 0.25, 0.25], ["Ti", "4a", 0, 0, 0], ["Sn", "4b", 0.5, 0.5, 0.5], ["O", "24e", 0.2441, 0, 0]], "relaxed_in": "r²SCAN", "starting_structure": "a calculated one from the Alexandria database"}, "ground_state": {"method": "r²SCAN", "program": "our DFT code", "energy_above_hull_meV_per_atom": 0, "magnetic_order": "none"}, "notes_on_the_results": {"notes": ["VASP then ran HSE06 on two of the defect's structures and on the perfect cell, with the atoms held. Those are the states that were stable in r²SCAN or might become so, with any other spin that lay lowest in PBEsol but that neither of the two could hold, and the hybrid hasn't tested any other charge. The valence-band top is the perfect cell's highest level, moved by r²SCAN's step from its k-point to the true top, and the gap of 4.5 eV is HSE06's by our DFT code. These values leave out spin–orbit coupling, which hardly changes the ground state's gap.", "As the Fermi level rises through the gap, the defect's charge goes from +1 to 0. (+1/0) lies 3.81 eV above the valence-band top and 0.68 eV below the conduction-band bottom. No negative state was found to be stable in the gap (but no starting structure put a second electron into the first one's distortion).", "Counting from the valence-band top, the study from r²SCAN's energies, in the same gap, has (+1/0) at 3.74 eV. That study's energy at a charge of 0 isn't plain r²SCAN's, whose self-interaction tends to spread a carrier. The trapped electron's energy is taken from its orbital, as calculated in the same structure without that carrier.", "At a charge of +1, it has 12 O at 2.76 to 2.79 Å, where Ba had 12 O at 2.87 Å. At a charge of 0, with one unpaired electron and 93% of the atoms' spin on one Ti, it has 12 O at 2.63 to 2.89 Å, where Ba had 12 O at 2.87 Å.", "With self-interaction taken out, the study in r²SCAN traps an electron 0.74 eV from the conduction-band bottom, at a charge of 0. Methods can differ by half an eV or more on such a carrier, even on one structure.", "Where La has a partly filled d or f shell, its levels are less sure, since its structures and spins come from semilocal functionals, and a hybrid too can misplace such a shell. At a charge of −1 the extra electrons spread widely from each of the search's usual starting structures that settled in PBEsol, whose conduction band lies too low. A DX centre isn't ruled out."], "on_the_method": {"known_error": "Twenty donors' levels were 0.13 eV from measured ones on average, but the eight deeper than 0.1 eV were 0.3 off and the worst 1.2."}}, "run_times": {"this_property": ["Our DFT code, HSE06 single point (10 atoms, 4×4×4 k-mesh): 8 s on 16 vCPUs (AMD EPYC).", "Our DFT code, r²SCAN single point with band energies (10 atoms, 5×5×5 k-mesh, bands at 4 k-points): 8 s on 4 vCPUs (Intel Xeon).", "Our DFT code, r²SCAN DFPT Γ-point phonons, permittivity and Born charges with their ground state (10 atoms, 4×4×4 k-mesh, further k-points of its own for the field's response): 24 s on 4 vCPUs (AMD EPYC).", "pydefect, finite-size charge corrections, 15 runs: 1 to 3 s each on 4 vCPUs (AMD EPYC), summing to 28 s.", "Its runs, timed or not, include those on the perfect crystal, and the semilocal search for the defect's structures."]}}